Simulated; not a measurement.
{"formula": "TaV2", "space_group": "Fd-3m", "property": "surface energy and work function", "of": {"face": "(3 1 1)", "termination": "half a plane of V, with Ta at 0.80 Å beneath it as cut"}, "method": {"name": "r²SCAN on a slab", "program": "dft", "known_error": "In our r²SCAN tests, work functions were 0.2 eV too low on average and up to 0.7 (37 faces of 16 crystals), and five elements' mean surface energies within 21% of measurement; compounds' are untested."}, "notes": ["The surface stress is rough: in our test on one face of a metal, it went from 0.8 to 1.9 N/m with the mesh and the thickness.", "The cut leaves half of one plane on each side, and a face that ends in a whole plane can have very different values.", "The cut breaks 35.9 Ta–V (2.94 Å), 16.8 V–V (2.51 Å) and 7.2 Ta–Ta (3.07 Å) bonds per nm², for the two new faces together.", "The slab is bare and stoichiometric. A learned potential (PET-OMat) chose its cut and starting positions, from which r²SCAN relaxed it. A reconstruction may have been missed, and no other thickness was tried.", "The values leave out spin–orbit coupling.", "The remaining notes are on the crystal's structure and ground state.", "A real form can lie above another if it is made at high pressure or temperature. DFT can also misrank two forms, as r²SCAN puts rutile above anatase, and hcp Co above bcc."], "structure": {"origin_choice": 2, "cell": {"a": 7.099}, "sites": [["Ta", "8a", 0.125, 0.125, 0.125], ["V", "16d", 0.5, 0.5, 0.5]], "relaxed_in": "r²SCAN", "starting_structure": "a measured one from the Crystallography Open Database", "slab": {"atoms": 60, "thickness_A": 10.7, "surface_cell": {"a": 8.69, "b": 10.04, "gamma": 73.2}}}, "values": {"surface_energy_J_per_m2": 2.85, "work_function_eV": 4.05, "tensile_surface_stress_averaged_over_directions_N_per_m": 3.1, "outer_atoms_move_out_from_slab_middle_A": {"V": -0.18}}, "ground_state": {"method": "r²SCAN", "program": "dft", "energy_above_hull_meV_per_atom": 15, "magnetic_order": "none"}, "notes_on_the_results": {"notes": ["Another cut of this face gives 2.87 J/m², as the mean of its two sides.", "The remaining notes are on the crystal's structure and ground state.", "The crystal lies 15 meV per atom above another structure of this formula, one built by analogy in space group P6_3/mmc."]}, "run_times": {"this_property": ["The learned potential PET-OMat, screening and relaxations of candidate slabs, 3 runs (at most 112 atoms): from 47 s (1 face) to 2.6 min (7 faces) on 16 vCPUs (AMD EPYC), summing to 4.6 min.", "r²SCAN relaxation in a fixed cell, 5 runs (cell with vacuum): from 97 s (24 atoms, 64 k-points, 5 steps) to 17 min (60 atoms, 20 k-points, 10 steps) on 16 vCPUs (AMD EPYC), summing to 44 min.", "r²SCAN single point, 7 runs: from 42 s (24 atoms, 121 k-points, cell with vacuum) to 3.0 min (60 atoms, 42 k-points, cell with vacuum) on 16 vCPUs, summing to 11 min.", "r²SCAN single point, 3 runs (6 atoms): from 68 s (1,936 k-points) to 3.9 min (3,751 k-points) on 4 vCPUs (Intel Xeon), summing to 6.5 min.", "Together these used 16 vCPU-hours.", "These runs were for 5 cuts of its faces together."]}}